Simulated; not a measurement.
{"formula": "AlPS4", "space_group": "I222", "property": "phonon spectrum", "method": {"name": "harmonic phonons by finite displacements in r²SCAN+rVV10", "program": "The DFT code for the forces and phonopy 4.13 for the interpolation, with our own scripts for the force constants and sums", "known_error": "In our tests of r²SCAN on insulators without moments, the highest optical frequency at Γ, without any longitudinal shift, was typically 1.3% from the measured one (91 crystals) and the entropy at 298 K 1.2% (62), with nine in ten within about 6 and 4%, but one soft polar mode was 30% too low."}, "notes": ["The force constants are from frozen waves at 12 distinct wavevectors, on a superlattice that is at least 16 Å across.", "The LO–TO splitting is from Born charges and ε∞ found by perturbation theory with r²SCAN.", "The optical frequencies at Γ are without the shift of the longitudinal modes.", "The sums over the modes are given whether or not the crystal survives to each temperature, and leave out anharmonicity and thermal expansion.", "An instability between the calculated wavevectors could be missed, as could a weak one to a uniform strain.", "The Debye temperature is that of a Debye spectrum with the same mean frequency, and can lie far from the usual one, which rests on the sound waves.", "The dispersion's lines are in the reciprocal axes of the conventional cell, and run from Γ up to the wave that doubles the primitive cell. A point with * is interpolated, which is least sure for the lowest branches, and can make a real mode imaginary. At ζ = 0 the longitudinal modes have their shift for that direction.", "Wavevectors q are in the reciprocal axes of the conventional cell.", "The remaining notes are on the crystal's structure and ground state.", "The gap in r²SCAN+rVV10 is typically 20 to 30% too narrow, by our tests."], "values": {"has_imaginary_modes": false, "highest_frequency_cm-1": 607, "optical_frequencies_at_gamma_cm-1": [73, 130, 136, 145, 214, 224, 334, 348, 387, 393, 427, 446, 564, 570, 590], "highest_longitudinal_frequency_at_gamma_cm-1": 600, "frequencies_at_zone_boundary_cm-1": {"q = (0, 1/2, 1/2)": [28, 29, 56, 72, 133, 136, 138, 210, 220, 339, 349, 386, 394, 427, 447, 572, 591, 594], "q = (0, 0, 1)": [45, 66, 68, 69, 129, 133, 146, 210, 210, 344, 350, 386, 395, 428, 448, 584, 584, 607], "q = (1/2, 0, 1/2)": [50, 57, 86, 95, 104, 142, 199, 224, 227, 230, 385, 393, 396, 419, 533, 570, 578, 594], "q = (1/2, 1/2, 0)": [62, 67, 77, 99, 103, 135, 199, 222, 225, 231, 384, 396, 396, 417, 526, 579, 584, 584]}, "dispersion_cm-1": {"(ζ, 0, 0)": {"ζ = 0": [0, 0, 0, 73, 130, 136, 145, 214, 224, 334, 348, 387, 393, 427, 547, 564, 570, 600], "ζ = 1/4*": [19, 28, 84, 112, 116, 120, 143, 219, 229, 285, 374, 390, 396, 424, 547, 564, 574, 598], "ζ = 1/2": [47, 55, 94, 97, 98, 141, 198, 224, 226, 231, 386, 393, 396, 419, 533, 569, 579, 597], "ζ = 3/4*": [61, 67, 80, 111, 115, 117, 144, 218, 220, 295, 377, 390, 396, 419, 490, 579, 583, 603], "ζ = 1": [45, 66, 68, 69, 129, 133, 146, 210, 210, 344, 350, 386, 395, 428, 448, 584, 584, 607]}, "(0, ζ, 0)": {"ζ = 0": [0, 0, 0, 73, 133, 136, 145, 215, 224, 334, 348, 387, 394, 427, 446, 564, 589, 590], "ζ = 1/4*": [27, 32, 34, 65, 134, 134, 141, 215, 221, 336, 349, 386, 394, 427, 447, 567, 589, 591], "ζ = 1/2": [27, 39, 57, 65, 134, 136, 138, 214, 218, 338, 349, 386, 395, 427, 447, 574, 590, 595], "ζ = 3/4*": [39, 51, 66, 71, 131, 134, 143, 211, 213, 342, 350, 386, 395, 428, 448, 582, 587, 602], "ζ = 1": [45, 66, 68, 69, 129, 133, 146, 210, 210, 344, 350, 386, 395, 428, 448, 584, 584, 607]}, "(0, 0, ζ)": {"ζ = 0": [0, 0, 0, 73, 130, 139, 145, 214, 224, 334, 348, 389, 393, 427, 446, 570, 586, 590], "ζ = 1/4*": [17, 20, 24, 74, 131, 138, 145, 214, 223, 335, 348, 388, 393, 427, 447, 572, 586, 592], "ζ = 1/2": [32, 39, 46, 76, 132, 134, 146, 212, 218, 339, 349, 387, 394, 428, 447, 577, 585, 597], "ζ = 3/4*": [42, 57, 61, 75, 130, 132, 146, 210, 212, 342, 349, 386, 395, 428, 448, 582, 584, 604], "ζ = 1": [45, 66, 68, 69, 129, 133, 146, 210, 210, 344, 350, 386, 395, 428, 448, 584, 584, 607]}}, "density_of_states": {"bin_width_cm-1": 40, "percent_of_modes": [3, 13, 9, 12, 2, 12, 1, 2, 2, 16, 6, 2, 2, 2, 16, 0]}, "mean_frequency_cm-1": 290, "mean_frequency_by_element_cm-1": {"Al": 325, "P": 410, "S": 252}, "debye_temperature_of_the_mean_frequency_K": 557, "widest_gap_cm-1": 20, "branch_groups": [{"branches": 7, "range_cm-1": [0, 200], "kinetic_energy_percent": {"S": 78, "Al": 14}}, {"branches": 6, "range_cm-1": [210, 397], "kinetic_energy_percent": {"S": 69, "Al": 19, "P": 12}}, {"branches": 1, "range_cm-1": [417, 428], "kinetic_energy_percent": {"S": 96}}, {"branches": 1, "range_cm-1": [446, 547], "kinetic_energy_percent": {"Al": 54, "S": 35, "P": 12}}, {"branches": 3, "range_cm-1": [564, 607], "kinetic_energy_percent": {"P": 53, "S": 37, "Al": 11}}], "zero_point_energy_meV_per_atom": 54.0, "vibrational_free_energy_meV_per_atom": {"50 K": 53, "100 K": 50, "200 K": 35, "298 K": 12, "600 K": -97, "1000 K": -299}, "vibrational_entropy_J_per_K_mol_atoms": {"50 K": 3.8, "100 K": 9.3, "200 K": 18.9, "298 K": 26.4, "600 K": 42.0, "1000 K": 54.3}, "isochoric_heat_capacity_J_per_K_mol_atoms": {"50 K": 5.7, "100 K": 10.6, "200 K": 17.1, "298 K": 20.4, "600 K": 23.6, "1000 K": 24.4}, "isochoric_specific_heat_at_298_K_J_per_g_K": 0.659, "mean_on_site_force_constant_N_per_m": {"Al": 219, "P": 384, "S": 174}, "rms_displacement_along_one_axis_at_298_K_Å": {"Al": 0.16, "P": 0.143, "S": 0.169}, "rms_displacement_along_one_axis_at_0_K_Å": {"Al": 0.061, "P": 0.052, "S": 0.064}, "rms_displacement_by_axis_at_298_K_Å": {"Al": {"a": 0.1, "b": 0.182, "c": 0.184}, "P": {"a": 0.099, "b": 0.164, "c": 0.157}, "S": {"a": 0.126, "b": 0.188, "c": 0.186}}}, "structure": {"cell": {"a": 5.652, "b": 5.681, "c": 9.124}, "sites": [["Al", "2a", 0, 0, 0], ["P", "2b", 0.5, 0, 0], ["S", "8k", 0.2233, 0.2941, 0.3765]], "relaxed_in": "r²SCAN+rVV10", "starting_structure": "a calculated one from the Materials Project"}, "ground_state": {"method": "r²SCAN+rVV10", "program": "dft", "energy_above_hull_meV_per_atom": 10, "magnetic_order": "none"}, "notes_on_the_results": {"notes": ["The zone's boundary is listed only where a wave doubles the cell. The softest mode there has 67% of its kinetic energy on S, 17% on P and 16% on Al.", "The remaining notes are on the crystal's structure and ground state.", "The crystal lies 10 meV per atom above another structure of this formula, one built by analogy with a form of GaPS₄, in space group P2_1/c."]}, "run_times": {"this_property": ["r²SCAN+rVV10 single point, 11 runs (6 atoms, 128 k-points): 10 to 14 s each on 4 vCPUs (AMD EPYC), summing to 2.2 min.", "r²SCAN+rVV10 single point, 90 runs: from 6 s (12 atoms, 64 k-points) to 18 s (24 atoms, 32 k-points) on 16 vCPUs (AMD EPYC), summing to 16 min.", "r²SCAN DFPT permittivity and Born charges with their ground state (6 atoms, 5×5×5 k-mesh, further k-points of its own for the field's response): 6 s on 16 vCPUs (AMD EPYC).", "phonopy, phonon spectrum and thermal properties from given force constants (6 atoms): 2 s on 4 vCPUs (AMD EPYC).", "phonopy, phonon density of states from given force constants (6 atoms): 2 s on 4 vCPUs (AMD EPYC).", "phonopy, phonon dispersion from given force constants (6 atoms): 2 s on 4 vCPUs (AMD EPYC).", "Together these used 4.5 vCPU-hours."]}}